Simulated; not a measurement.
{"formula": "LaZnSi2", "space_group": "I4_1/amd", "property": "optical response and colour of a metal", "method": {"name": "r²SCAN", "program": "dft", "known_error": "In our tests on 21 metals, its reflectance near 633 nm missed the measured one by 4 percentage points in the median, but by 19 to 28 in copper, TiN and AuAl₂, and in an earlier test by 38 in VN."}, "notes": ["The spectrum is that of independent particles, without local fields or spin–orbit coupling. The free electrons' damping isn't calculated, but taken as 0.1 eV. The transitions between bands are smeared by 0.1 eV, and their lifetimes, which would smooth peaks and dips, are left out.", "A reflectance is a flat surface's at normal incidence, and the colour is that of its mirror reflection in daylight. They and ε are means over polarisations. The film is free-standing and has that mean ε, and the sunlight is AM1.5G. The sphere is far smaller than the wavelength, and a value for a range is a mean over photon energy.", "r²SCAN misplaces the f levels of La, so the transitions from or to them are unreliable.", "The lowest plasmon is taken as the first energy at which ε₁ rises through zero with an ε₂ under 2, or under 5 if that zero is sharp. The strongest peak of energy loss can lie far higher. Over 8 eV ε₁ often grazes zero, so the plasmon can be many eV wide, and another zero could have counted. Its energy hasn't been tested against measurement."], "values": {"unscreened_plasma_energy_of_free_electrons_eV": 3.43, "least_unscreened_plasma_energy_over_polarisations_eV": 2.56, "polarisation_of_plasmon_and_onset": "across c", "lowest_plasmon_eV": 14.83, "interband_onset_eV": null, "reflectance_percent": {"450 nm": 54, "550 nm": 57, "633 nm": 61, "650 nm": 62}, "permittivity_at_633_nm": {"ε1": -6.2, "ε2": 22}, "interband_ε2": {"0.5 eV": 74, "0.75 eV": 51, "1 eV": 43, "1.25 eV": 41, "1.5 eV": 37, "2 eV": 22, "3 eV": 16, "5 eV": 7.6}, "plasmonic_quality_−ε1/ε2_at_633_nm": 0.28, "colour_CIELAB": {"L*": 80, "a*": 3, "b*": 3, "C*": 4}, "sunlight_absorbed_by_an_opaque_piece_percent": 38, "daylight_through_a_10_nm_film_percent": 22, "width_of_hyperbolic_range_eV": 0.0, "absorption_of_a_small_sphere_in_water_um2_per_um3": {"400 to 700 nm": 14, "700 to 1350 nm": 4.0}, "mean_interband_ε2_from_800_to_2500_nm": 47}, "structure": {"origin_choice": 2, "cell": {"a": 4.224, "c": 35.661}, "sites": [["La", "8e", 0, 0.25, 0.301], ["Zn", "8e", 0, 0.25, 0.1258], ["Si", "8e", 0, 0.25, 0.7653], ["Si", "8e", 0, 0.25, 0.8308]], "relaxed_in": "r²SCAN", "starting_structure": "a guess, made by putting other elements into another crystal's structure, and relaxing or resizing it with learned potentials"}, "ground_state": {"method": "r²SCAN", "program": "dft", "energy_above_hull_meV_per_atom": 63, "magnetic_order": "none"}, "notes_on_the_results": {"notes": ["The free electrons' plasma energy is 3.43 eV (3.8 across c and 2.6 along c). The plasmon is given for light polarised across c, where the crystal conducts best. That polarisation's ε₁ first rises through zero at 2.49 eV, but with an ε₂ of 16 that is too damped to count as a plasmon. The lowest zero that is sharp, or has little loss, is the plasmon at 14.83 eV.", "For light polarised across c, the ε₂ of the transitions between bands is already over 1 at 0.3 eV, the lowest energy that is looked at, so no onset is given. A clear window, in which it stays under 1 just above the plasmon, is looked for only where the plasmon lies under 5 eV.", "At 633 nm, depending on the polarisation, it reflects 60% across c and 64% along c, a contrast of 4 points.", "The absorption of a small sphere of it in water has no strong, clear peak between 0.5 and 5 eV, but rises to 70 μm² per μm³ by 5 eV. The sphere's plasmon needs ε₁ near −3.5 and a small ε₂.", "From 0.3 eV, the lowest energy that is looked at, to 1.36 eV, ε₁ is negative for one polarisation and positive for another, and that is the widest of several such stretches. But to count as hyperbolic it has to be larger in size than ε₂ in both, and no such range is 0.05 eV wide. Within that stretch it comes nearest at 0.56 eV, where ε is −42 + 75i across c and 47 + 79i along c."]}, "run_times": {"this_property": ["r²SCAN single point with independent-particle optics (16 atoms, 200 k-points, 204 bands, k·p interpolation between the k-points): 2.4 min on 4 vCPUs (AMD EPYC)."]}}